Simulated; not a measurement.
{"formula": "Nb3Si", "space_group": "P4_2/n", "property": "dilute substitutional solute", "of": {"solute": "Sb"}, "method": {"name": "r²SCAN supercell, relaxed in a fixed cell and corrected for its strain", "program": "dft", "known_error": "In pure non-magnetic metals, plain r²SCAN missed 22 measured heats of solution by 0.13 eV on average and up to 0.5, 32 changes of volume by 0.6 Å³ and up to 3.8, with transition metals' the worst, and 18 bindings with a vacancy by 0.07 eV and up to 0.2, and all three heats at saturation were 0.3 to 0.7 eV too high; no compound was checked."}, "notes": ["One atom of Sb took the place of one of Si or Nb in a supercell of 64 atoms that repeats every 10.4 Å, and the atoms were relaxed in the fixed cell. Each of four unlike sites was calculated.", "An element's sites are numbered in the order in which the structure lists them."], "values": {"replaces": "Si", "heat_of_solution_from_its_element_eV": -0.44, "chemical_potential_of_the_replaced_atom_for_that_heat_from_its_element_eV": -1.97, "heat_of_solution_at_saturation_eV": 1.02, "change_of_volume_Å3_per_solute_atom": 9.6}, "structure": {"origin_choice": 2, "cell": {"a": 10.227, "c": 5.206}, "sites": [["Nb", "8g", 0.0363, 0.5602, 0.2351], ["Nb", "8g", 0.1042, 0.2335, 0.0239], ["Nb", "8g", 0.153, 0.6652, 0.7157], ["Si", "8g", 0.0444, 0.2216, 0.5303]], "relaxed_in": "r²SCAN", "starting_structure": "a measured one from the Crystallography Open Database"}, "ground_state": {"method": "r²SCAN", "program": "dft", "energy_above_hull_meV_per_atom": 11, "magnetic_order": "none"}, "notes_on_the_results": {"notes": ["Its heat of solution on Si is −0.44 eV, counted from rhombohedral Sb (space group R-3m), so dissolving it gives off heat. That is for the growth of the host that favours the solute most, with a chemical potential, counted from the element at 0 K, of −1.97 eV for Si, in equilibrium with elemental Nb and solid Nb₅Si₃ from the Materials Project. The heat would be 0.83 eV on Nb3, 1.11 eV on Nb1 and 2.12 eV on Nb2, in the growth that favours each. At saturation the heat on Si is 1.02 eV, with chemical potentials, counted from the elements at 0 K, of −1.46 eV for Sb and −1.97 eV for Si, in equilibrium with elemental Nb, solid Nb₅Si₃ from the Materials Project and solid Nb₃Sb from the Materials Project. The higher the heat at saturation, the less dissolves.", "With the Sb on Si, relaxing moves the nearest atoms: 9 Nb by 0.05 to 0.16 Å outwards. The Sb ends 0.06 Å off the site, and as nearest neighbours has 9 Nb at 2.70 to 2.95 Å. By the cell's stress and the host's bulk modulus, each atom of Sb would swell the crystal by 9.6 Å³, or 56% of a mean atom's volume. For the fixed cell's strain, 0.03 eV has been taken off its energy there. This state has no moments, and no run started with one on the solute.", "On Nb3 the Sb would change the volume by +2.6 Å³, and has 12 Nb at 2.74 to 3.24 Å and 2 Si at 2.76 to 2.81 Å. On Nb1 it would change the volume by +2.3 Å³, and has 3 Si at 2.72 to 3.13 Å and 10 Nb at 2.88 to 3.18 Å. On Nb2 it would change the volume by +4.4 Å³, and has 4 Si at 2.73 to 2.83 Å and 8 Nb at 2.82 to 3.18 Å.", "No site between the atoms was calculated. Each cell was relaxed again after the Sb had been pushed 0.3 Å off its place, so that no symmetry could hold it. That gained no more than 0.02 eV. A lower form may still have been missed. Zero-point motion and the entropy of vibrations are left out."]}, "run_times": {"this_property": ["Choice of a supercell: 3 s on 16 vCPUs (AMD EPYC).", "r²SCAN single point, 11 runs: from 27 s (32 atoms, 320 k-points) to 5.0 min (64 atoms, 160 k-points) on 16 vCPUs (AMD EPYC), summing to 32 min.", "r²SCAN relaxation in a fixed cell, 12 runs (64 atoms, 3×3×3 k-mesh): from 82 s (4 steps) to 2.1 min (6 steps) on 16 vCPUs (AMD EPYC), summing to 21 min.", "Together these used 14 vCPU-hours.", "Its runs, timed or not, include those on the perfect crystal, but not any shared ones behind its elements' energies and its competing phases."]}}